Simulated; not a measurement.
{"film": "amorphous In–Sn oxide (In:Sn = 9:1)", "defect": "an oxygen vacancy", "series": "Oxygen vacancies in amorphous In–Sn oxide (In:Sn = 9:1), from site to site", "method": "Plane-wave PAW DFT in our DFT code, at the one k-point (¼, ¼, ¼) and at the film's own fixed lattice. r²SCAN found the structures, with the middle of a smooth cutoff at 330 eV in the searches and then at 540 eV. HSE06, DD-PBE0 and HISS are single points at those structures, at 510 eV. DD-PBE0 has 1/ε∞ = 0.242 of exact exchange, by the film's calculated ε∞, and HISS is a double range-separated hybrid. An even number of electrons was relaxed without spin, and then tested for a lower magnetic state in r²SCAN, but in the hybrids only at saddles with a narrow gap. \"HSE06, relaxed\" is no single point, but has each structure converged again in HSE06. At each charge DFT relaxed starting structures about the site, and for a full shell that stayed there a learned potential proposed more. The lowest form at the site was taken, which needn't be the lowest in the cell. Where hops were searched, it then settled, step by step, into any lower minimum that it reaches with its electrons kept, either over less than 0.2 eV or, if that minimum is no hop away, by a way no higher than its lowest hop. Values are for the settled form unless they say otherwise. A vacancy lies at that O site of the perfect film which is left over when all O are matched to those by the least movement, so it can move while trapped electrons stay on some of the same metals. An ionised one often settles at another site, and its main level then includes that move. Annealing, which wasn't done, would let an ionised one find lower sites and the glass close up further about it, and so raise its levels. Where no other start held two electrons, some moved metals or an O by 1 to 3 Å to make room for them, and how fast such a form arises is unknown. A formation energy has the Fermi level at the conduction edge, counts O from ½O₂ and H from ½H₂ at rest, and has Kumagai and Oba's correction for a charge's images. A level (q/q′) is the Fermi level at which those charges tie. Levels are counted from the same method's conduction edge in the perfect cell, with its atoms at rest, so a negative one is in the gap and a positive one in the band. That edge is at Γ, from a 2×2×2 mesh. Electrons that spread over more than a quarter of the atoms are the band's, and give no value. Atoms' shares and charges, lengths and harmonic wavenumbers are r²SCAN's. A free energy adds the ideal gas and three modes for each atom that comes or goes, and no other change in the film's vibrations or edges. To see whether the glass itself had relaxed, each full shell's form was undone, with any missing O put back in the best of up to 25 holes. A form one hop away wasn't, and may include such a gain. It's the end of one of the lowest few hops, and others may end lower. A metal counts as bonded to O and to H within 2.65 and 2.45 Å for In and 2.6 and 2.35 Å for Sn. A bond to O is broken or made if it passes that by 0.15 Å on both sides. Coordinates are in Å from the O, the vacant site, the H or the middle of two H.", "film's_making": "The film is modelled by 6 cubic and periodic cells of 153 atoms, with no surface and no hydrogen of their own. They're fully oxidised (In at +3, Sn at +4), so no cation dopes them, and they have no carriers. A learned potential cooled each from a melt, at 30 K/ps from 1,900 to 700 K, at no pressure. Its cations began mixed at random, and cells so small can't show whether they would separate. 6 more of this film's cells were dropped for beginning to crystallise. r²SCAN relaxed the cells to zero pressure, though a cube keeps a shear stress, mostly of 1 to 2 GPa, and aged them: it put a vacancy (neutral, and +2) or a proton at each O, or a hydride beside each metal atom, relaxed, undid that and relaxed again, and kept forms that were over 0.04 eV lower with no O–O or metal–metal bond. A wider search can still find lower ones. A sputtered or ALD film isn't made so, and its structure may differ.", "known_errors": "A random sample of defects was repeated, across some tens of amorphous oxides of In or Sn with various other cations. At the same structures, 34 r²SCAN levels differed in VASP by 0.03 eV, and 70 formation energies by 0.05 (root mean squares; 2 and 4% of the gap). From each method's conduction edge, 136 levels lay on average 0.53 eV higher in r²SCAN than in the RPA with G₀W₀'s edge, and 0.38 higher in HSE06 (20 and 14% of G₀W₀'s gap). DD-PBE0's and HISS's differed from the RPA's by 2 and 4% of it (root mean squares), though their gaps are 19 and 23% wider. None of those was a one-electron level, or that of a hydroxyl's own search. The following tests are of the same methods in amorphous In–Ga–Zn oxides, and not in this film. At 34 sites r²SCAN's search was repeated with twice the effort and another seed. Of their 60 forms, 49 kept their energy within 0.05 eV. Seven came out lower, by up to 0.4 eV (about 30% of r²SCAN's gap), and four higher, by up to 0.75. Forms in five compositions were relaxed again in cells eight times as large, in r²SCAN at the lower cutoff and with no new search. Some bare vacancies then gave their electrons to the band, and fell by 0.4 to 1.5 eV (30% of r²SCAN's gap or more), so the small cell can hold forms that a film wouldn't. They were all three neutral ones whose filled level lay within 0.3 eV of the conduction edge, three of 13 from there to 0.7, and seven of nine at +1 within 0.6, but none of 13 deeper forms. With electrons kept at the defect, 39 levels moved by 0.05 eV (root mean square; 4% of that gap), and 81 formation energies by 0.06, but 20 others, in which more than five atoms move over 0.5 Å, by 0.18 (15%). Where the ionised vacancy barely stays at its site, how far it settles depends on the search. ", "lab_check": "Nothing that this method gives for defects in this film has been checked against measurements. Against six measured amorphous oxides with Sn or Mg, HSE06's gaps were on average 31% too narrow, and HISS's and DD-PBE0's 12 and 15% off (root mean squares). What follows is of the same method in oxides of In, Ga and Zn alone. We found no measured thermodynamic level or formation energy of this defect in an amorphous film, so those and their trends with composition are unchecked. In crystalline ZnO, each method makes the vacancy deep, with no stable +1 charge, as is observed. Its filled level's depth there was 32% (1.0 eV) less than its absorption peak's energy in HSE06, which misses our bar of 0.8 eV, and 9 to 11% less in DD-PBE0 and HISS. With no bar set, 53 neutral vacancies' filled levels in amorphous InGaZnO₄ were compared with the mean optical depths of states in two sorts of transistor, which were put down to vacancies only by comparison with DFT. On average HSE06's were 17 and 31% too shallow, DD-PBE0's 36 and 13% too deep, and HISS's within 15%. HSE06's gap of amorphous InGaZnO₄ is 21% under measured ones, and DD-PBE0's and HISS's are 8 to 9% over.", "cell": {"atoms": "In54 Sn6 O93", "side_Å": 12.66, "film's_density_g/cm³": 6.94}, "site": "cell 3, site 117 (In3), an O that was chosen at random, apart from its cell's others", "that_O_in_the_perfect_film": {"its_metals_(and_how_many_O_each_has)": "In at 2.09 Å (5 O), In at 2.12 Å (6 O), In at 2.28 Å (6 O)", "Bader_charge_e": -1.31, "electron's_potential_energy_over_the_mean_at_O_eV": 0.54, "atoms_within_3.5_Å_xyz": "O 0.00 0.00 0.00; In 2.00 0.42 0.42; In -1.78 -1.14 -0.14; In -0.87 1.96 0.79; In 0.21 -0.81 -2.59; O -2.63 0.81 0.23; O 1.18 2.19 1.28; O 1.92 -1.36 -1.56; O -0.60 -2.58 -1.29; O -0.87 2.47 -1.39; O -1.88 -0.36 -2.39; In 1.28 -2.79 -0.19; O 2.40 -1.58 1.16; O -1.80 -2.43 1.52"}, "cell's_gap_eV": {"r²SCAN": 1.15, "HSE06": 2.1, "DD-PBE0": 2.72, "HISS": 3.06, "HSE06, relaxed": 2.2}, "calculated_static_permittivity_in_the_correction": 17.5, "charges": [{"charge": "+2", "starting_structures": "25, of which 1 went to another place or bonding", "film's_change": {"furthest_move": "O by 0.59 Å", "move_over_0.5_Å": "1 O", "bonds_broken": "1 In–O"}, "atoms_within_3.5_Å_xyz": "In 2.19 0.39 0.40; In -1.88 -1.30 -0.34; O -2.27 0.65 0.23; In -0.93 2.14 0.84; O 1.80 -1.15 -1.27; O 1.14 2.03 1.11; O 1.87 -1.45 1.37; O -0.73 2.43 -1.34; O -0.53 -2.57 -1.37; In 0.36 -0.97 -2.81; O -1.80 -0.42 -2.44; In 1.22 -2.81 -0.08; O -1.67 -2.40 1.44", "formation_energy_eV": {"r²SCAN": 2.03, "HSE06": 2.09, "DD-PBE0": 2.64, "HISS": 3.22, "HSE06, relaxed": 2.18}, "of_which_the_images'_correction_in_r²SCAN_eV": 0.32, "a_lower_form_one_hop_away": {"hop": "the vacancy moves", "barrier_in_r²SCAN_eV": 0.26, "formation_energy_eV": {"r²SCAN": 1.58, "HSE06": 1.67, "DD-PBE0": 2.23, "HISS": 2.85, "HSE06, relaxed": 1.76}}}, {"charge": "+1", "starting_structures": "4, of which 4 gave electrons to the conduction band", "no_form": "r²SCAN found none here, and the hybrids weren't tried."}, {"charge": "0", "starting_structures": "72, of which 51 gave electrons to the conduction band and 4 went to another place or bonding", "trapped_electrons": {"of_the_highest_filled_level": "In with 3 O has 24% (and gains 0.85 e), In with 5 O has 8% (and gains 0.23 e)", "closest_of_those_metals": "In–In at 3.29 Å, against 4.13 in the perfect film"}, "film's_change": {"furthest_move": "In by 1.04 Å", "move_over_0.5_Å": "1 In", "bonds_broken": "2 In–O", "bonds_made": "1 In–O"}, "atoms_within_3.5_Å_xyz": "In -1.00 -0.92 0.54; In 2.02 0.37 0.44; O -2.38 0.65 0.22; In -0.96 2.17 0.83; O 1.10 2.13 1.18; O 1.88 -1.28 -1.47; In 0.19 -0.91 -2.66; O -0.57 -2.49 -1.21; O -0.82 2.44 -1.36; In 1.34 -2.84 -0.18; O 2.44 -1.61 1.19; O -1.85 -0.30 -2.70; O -1.84 -2.45 1.66; O -1.36 -0.08 3.22", "trapped_electrons'_Kohn–Sham_level_eV": {"r²SCAN": -0.41, "HSE06": -0.86, "DD-PBE0": -1.45, "HISS": -1.33, "HSE06, relaxed": -0.96}, "formation_energy_eV": {"r²SCAN": 3.57, "HSE06": 3.35, "DD-PBE0": 3.36, "HISS": 3.9, "HSE06, relaxed": 3.35}}], "level_(+2/0)_from_the_conduction_edge_eV": {"r²SCAN": 0.77, "HSE06": 0.63, "DD-PBE0": 0.36, "HISS": 0.34, "HSE06, relaxed": 0.59}, "that_level_with_the_lower_forms_one_hop_away_eV": {"r²SCAN": 0.99, "HSE06": 0.84, "DD-PBE0": 0.56, "HISS": 0.52, "HSE06, relaxed": 0.79}, "stable_charge_at_the_conduction_edge,_before_any_hop": {"r²SCAN": "+2", "HSE06": "+2", "DD-PBE0": "+2", "HISS": "+2", "HSE06, relaxed": "+2"}, "those_methods_agree_on_it": true, "notes": ["At charge 0, r²SCAN's search found a way under 0.2 eV high on which it gives electrons to the conduction band.", "At charge 0, the first starts gave no form, so further ones moved metals or an O by 1 to 3 Å, and how fast this one arises is unknown."], "note_on_the_runs": "A run of rough relaxations has up to four, with the time of all and the steps of the longest.", "run_times": ["rough r²SCAN relaxations of a search, in our DFT code, 34 runs (152 to 153 atoms): 61 to 1,122 s each on 4 vCPUs (AMD EPYC, Intel Xeon).", "relaxations with a learned potential, and not DFT, 2 runs (152 atoms): 6 to 7 s each on one shared H100.", "r²SCAN relaxation and single point, in our DFT code, 3 runs (152 to 153 atoms): 318 to 469 s each on 8 vCPUs (AMD EPYC, Intel Xeon).", "single points in HSE06, DD-PBE0, HISS, with the search for lower states, in our DFT code, 3 runs (152 to 153 atoms): 45 to 47 s each on one H100.", "HSE06 relaxation and single point, in our DFT code, 3 runs (152 to 153 atoms): 25 to 26 s each on one H100.", "the molecule O₂ in each method, in our DFT code (2 atoms): 290 s on 8 vCPUs (AMD EPYC).", "r²SCAN force constants by finite differences, in our DFT code (153 atoms): 336 s on 8 vCPUs (Intel Xeon).", "single points in r²SCAN, HSE06, DD-PBE0, HISS, with the search for lower states, in our DFT code (153 atoms): 149 s on one H100.", "single points in HSE06, with the search for lower states, in our DFT code (153 atoms): 39 s on one H100."]}